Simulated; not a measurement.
{"formula": "Ca3Mg2In2", "space_group": "Immm", "property": "Bader charges", "method": {"name": "r²SCAN, with Bader's analysis of the density", "program": "our DFT code", "known_error": "In our tests on over 100 crystals, our DFT code's and VASP's mean charges of an element differed by 0.01 e in the median, and by about 0.3 e at most, in perchlorates, where our DFT code's match a calculation with all the electrons."}, "notes": ["A Bader charge is not an oxidation state: in a salt it's usually smaller, and in an alloy it also counts how the atoms share the space.", "Our own script averages the atoms' charges, and gives any maximum of the density on a bond between two like atoms of a non-metal or metalloid to those atoms.", "Electrons between the atoms, as in an electride, count as an atom's unless the density has a maximum there."], "caution": "Some of these results are doubtful; see the notes after them.", "values": {"mean_charges_e": {"Ca": 1.29, "Mg": null, "In": -2.33}, "mean_basin_volumes_Å3": {"Ca": 17.1, "Mg": 18.4, "In": 54.5}, "electrons_outside_the_atoms_per_formula_unit": null}, "structure": {"cell": {"a": 3.795, "b": 5.043, "c": 21.227}, "sites": [["Ca", "2a", 0, 0, 0], ["Ca", "4j", 0.5, 0, 0.3017], ["Mg", "4i", 0, 0, 0.4309], ["In", "4j", 0.5, 0, 0.1421]], "relaxed_in": "r²SCAN", "starting_structure": "a calculated one from the Alexandria database"}, "ground_state": {"method": "r²SCAN", "program": "our DFT code", "energy_above_hull_meV_per_atom": 43, "magnetic_order": "none"}, "notes_on_the_results": {"notes": ["The density has maxima away from the nuclei, whose 0.51 electrons per formula unit belong to no atom.", "Some are so faint that a small change of the density could remove them. Mg has +0.65 e with them and about +0.40 without, so its charge is not settled.", "The basins leave out 3% of the cell, where the density is under 0.001 electrons per bohr³ or belongs to no atom."]}, "run_times": {"this_property": ["Our DFT code, r²SCAN single point with Bader charges (7 atoms, 480 k-points): 24 s on 4 vCPUs (AMD EPYC)."]}}